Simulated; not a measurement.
{"formula": "HfCoGa2", "space_group": "I4mm", "property": "orbital make-up of the electronic states", "method": {"name": "r²SCAN, with Löwdin's projections of the states", "program": "our DFT code", "known_error": "In our tests on 61 crystals, our DFT code and VASP agreed within 0.05 eV on a centre and 1 point on a share nine times in ten, but another choice of orbitals often changes a share by 10 to 60% of itself, and typically moves a centre by 0.1 eV, or by 0.3 for an early metal's d and 0.7 for a metal's p."}, "notes": ["Our DFT code projects the states on free atoms' orbitals, made orthogonal by Löwdin's method, and our own script averages over energy, so counts and shares are approximate.", "A shell's centre is the mean energy of the middle 80% of its filled states, over all its element's atoms, and its marks are the means around their 10% and 90% points. Its count includes its share of the bonds, so a formally empty shell has one too.", "Energies are from the Fermi level, and states are counted down to −12 eV, or −17 for Hf 5d, Ga 4s and Ga 4p. A shell may have gaps between its marks, so its centre is a mean and needn't be a level. Weight in a distant band can pull a mark far out, and the centre too.", "Densities of states are of both spins, and are converged to about 5%, except beside narrow peaks and in dips. Those at the Fermi level are averaged over about 0.1 eV, so beside a steep edge they take in its tail.", "The rest of the states lies in shells that aren't named, such as most elements' outer s, or in no orbital, as between the atoms. Most metals' empty p shells aren't projected on, so their neighbours' counts and shares take in part of that weight.", "These states are calculated without spin–orbit coupling, which would split Hf 5d."], "values": {"filled_shells": {"Hf 5d": {"electrons_per_atom": 3.1, "centre_eV": -2.68, "lower_mark_eV": -6.8, "upper_mark_eV": -0.6}, "Co 3d": {"electrons_per_atom": 8.0, "centre_eV": -1.64, "lower_mark_eV": -3.1, "upper_mark_eV": -0.6}, "Ga 4s": {"electrons_per_atom": 1.0, "centre_eV": -7.08, "lower_mark_eV": -10.0, "upper_mark_eV": -2.9}, "Ga 4p": {"electrons_per_atom": 2.3, "centre_eV": -3.64, "lower_mark_eV": -8.2, "upper_mark_eV": -0.8}}, "states_at_the_fermi_level_per_eV_per_atom": 0.41, "mean_states_per_eV_per_atom_in_ranges_from_the_fermi_level": {"−1.5 to 0 eV": 0.9, "−0.3 to 0 eV": 0.63, "0 to 0.3 eV": 0.33, "0 to 1.5 eV": 0.38}, "shares_at_the_fermi_level_percent": {"Co 3d": 45, "Hf 5d": 27, "Ga 4p": 23, "Ga 4s": 1, "the rest": 3}, "states_at_the_fermi_level_per_eV_per_atom_of_its_element": {"Hf 5d": 0.44, "Co 3d": 0.74, "Ga 4s": 0.012, "Ga 4p": 0.18}}, "structure": {"cell": {"a": 12.147, "c": 8.051}, "sites": [["Hf", "2a", 0, 0, 0], ["Hf", "2a", 0, 0, 0.4637], ["Hf", "8c", 0.2006, 0.2006, 0.5814], ["Hf", "8d", 0.2807, 0, 0.0694], ["Co", "4b", 0, 0.5, 0.3433], ["Co", "8c", 0.1627, 0.1627, 0.9266], ["Co", "8d", 0.2162, 0, 0.433], ["Ga", "8c", 0.1317, 0.1317, 0.2376], ["Ga", "8d", 0.1617, 0, 0.7445], ["Ga", "8d", 0.3838, 0, 0.5939], ["Ga", "16e", 0.1399, 0.3516, 0.3328]], "relaxed_in": "r²SCAN", "starting_structure": "a measured one from the Crystallography Open Database"}, "ground_state": {"method": "r²SCAN", "program": "our DFT code", "energy_above_hull_meV_per_atom": 0, "magnetic_order": "none"}, "notes_on_the_results": {"notes": ["Within 1.5 eV of the Fermi level the density of states, per eV and atom and averaged over about 0.1 eV, is highest (1.69) at the lower end of that range. Within 1.5 eV of the Fermi level it is lowest (0.24) at +0.50 eV."]}, "run_times": {"this_property": ["Our DFT code, r²SCAN single point with density of states (40 atoms, 6×6×6 k-mesh, 10×10×10 k-mesh for the density of states): 16 min on 16 vCPUs (AMD EPYC)."]}}